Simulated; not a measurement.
{"formula": "CuHg2GaS4", "space_group": "I-4", "property": "Seebeck coefficient against doping and temperature", "of": {"carriers": "holes"}, "method": {"name": "Boltzmann equation at a constant relaxation time, on HSE06's bands with spin–orbit coupling, as our own script fitted them to its levels and r²SCAN's", "program": "The DFT code and BoltzTraP2 26.3.1", "known_error": "In our tests on five undoped semimetals at 300 K, it had the wrong sign in two, and missed the measured coefficients by 8 to 79 μV/K, while it gave another, Fe₂VAl, a false gap of about 1 eV. In later tests with the DFT code on ScAs and WSi₂, whose bands overlap by over 1 eV, it had the right signs, and missed their small coefficients by up to 7 μV/K. In our tests on 16 doped crystals with gaps under 1 eV in r²SCAN, it missed 66 measured coefficients by 20 μV/K in the median, and nine in ten by under 70."}, "notes": ["BoltzTraP2 interpolated the bands from 266 k-points that symmetry leaves distinct, and misses further points near the edges by about 1 meV.", "Each mass is that of one parabolic band with as many holes and the same conductivity or Seebeck coefficient.", "The values without an axis are for grains of all orientations side by side.", "While one sign of carrier conducts, the coefficient depends on how the relaxation time changes with energy, and not on its length. The second set of values has scattering in proportion to the density of states, which in doped crystals missed measurements by more, nearly always falling short, and sometimes had the wrong sign.", "Doping only moves the Fermi level in the static crystal's bands, which is crude at 10²¹ per cm³. Phonon drag and polarons are left out, and whether the crystal can be so doped or so heated isn't calculated.", "The remaining notes are on the crystal's structure and ground state.", "r²SCAN puts Cu's and Ag's filled d levels too high, so such a compound's gap is typically 0.6 to 1.1 eV too narrow, and can close."], "caution": "Some of these results are doubtful; see the notes after them.", "structure": {"cell": {"a": 5.661, "c": 10.972}, "sites": [["Cu", "2a", 0, 0, 0], ["Hg", "2b", 0, 0, 0.5], ["Hg", "2c", 0, 0.5, 0.25], ["Ga", "2d", 0, 0.5, 0.75], ["S", "8g", 0.2075, 0.2506, 0.8758]], "relaxed_in": "r²SCAN", "starting_structure": "a calculated one from the Alexandria database"}, "values": {"net_doping_per_cm3": [1e+18, 1e+19, 1e+20, 1e+21], "seebeck_coefficient_microvolt_per_K": {"300 K": [592, 395, 208, 67], "600 K": [688, 490, 295, 121], "900 K": [661, 541, 345, 160]}, "seebeck_coefficient_with_scattering_by_density_of_states_microvolt_per_K": {"300 K": [505, 312, 149, 39], "600 K": [618, 424, 234, 75], "900 K": [-429, 426, 283, 105]}, "seebeck_coefficient_by_axis_microvolt_per_K": {"a": {"300 K": [591, 394, 208, 67], "600 K": [688, 490, 296, 123], "900 K": [659, 543, 347, 163]}, "c": {"300 K": [594, 397, 209, 65], "600 K": [686, 488, 293, 119], "900 K": [663, 538, 342, 156]}}, "conductivity_over_relaxation_time_1e18_per_ohm_m_s": {"300 K": [0.03, 0.3, 3.1, 30], "600 K": [0.03, 0.3, 3.0, 28], "900 K": [0.03, 0.28, 2.8, 26]}, "conductivity_over_relaxation_time_by_axis_1e18_per_ohm_m_s": {"a": {"300 K": [0.03, 0.3, 3.0, 29], "600 K": [0.03, 0.3, 2.9, 28], "900 K": [0.03, 0.28, 2.8, 26]}, "c": {"300 K": [0.031, 0.31, 3.2, 30], "600 K": [0.031, 0.31, 3.0, 28], "900 K": [0.03, 0.28, 2.8, 26]}}, "undoped_seebeck_coefficient_microvolt_per_K": {"600 K": -584, "900 K": -372}, "undoped_seebeck_coefficient_with_scattering_by_density_of_states_microvolt_per_K": {"600 K": -785, "900 K": -507}, "undoped_seebeck_coefficient_by_axis_microvolt_per_K": {"a": {"600 K": -594, "900 K": -379}, "c": {"600 K": -562, "900 K": -357}}, "undoped_conductivity_over_relaxation_time_1e18_per_ohm_m_s": {"600 K": 0.00044, "900 K": 0.019}, "undoped_conductivity_over_relaxation_time_by_axis_1e18_per_ohm_m_s": {"a": {"600 K": 0.00045, "900 K": 0.02}, "c": {"600 K": 0.00042, "900 K": 0.018}}, "undoped_carriers_of_each_sign_per_cm3": {"600 K": 1900000000000000.0, "900 K": 9.3e+16}, "fermi_level_below_the_valence_band_top_eV": {"300 K": [-0.1, -0.04, 0.03, 0.17], "600 K": [-0.27, -0.15, -0.02, 0.15], "900 K": [-0.46, -0.28, -0.1, 0.12]}, "conductivity_mass_in_electron_masses": {"300 K": [0.93, 0.92, 0.92, 0.95], "600 K": [0.94, 0.94, 0.95, 1.0], "900 K": [1.0, 1.0, 1.0, 1.1]}, "seebeck_mass_in_electron_masses": {"300 K": [2.1, 2.2, 2.2, 2.3], "600 K": [2.3, 2.3, 2.3, 2.3], "900 K": [2.3, 2.3, 2.3, 2.2]}, "highest_power_factor_over_relaxation_time_1e10_W_per_m_K2_s": {"300 K": 16, "600 K": 42, "900 K": 67}, "doping_at_that_power_factor_per_cm3": {"300 K": 3e+20, "600 K": 7e+20, "900 K": 1e+21}, "seebeck_coefficient_at_that_power_factor_microvolt_per_K": {"300 K": 128, "600 K": 141, "900 K": 160}, "gap_of_these_bands_eV": 0.97}, "ground_state": {"method": "r²SCAN", "program": "dft", "energy_above_hull_meV_per_atom": 17, "magnetic_order": "none"}, "notes_on_the_results": {"notes": ["The bands are r²SCAN's, corrected by a fit to HSE06's own levels at 38 k-points. Near the edges the fit misses a point that is left out of it by about 4 meV, on average.", "The bands have a gap of 0.97 eV, against a gap of 0.15 eV in r²SCAN with spin–orbit coupling. HSE06 was made self-consistent on a thin k-mesh, which can widen a narrow gap by about 0.05 eV.", "Within 0.3 eV of their top, the valence bands have maxima at Γ (one valley), at Γ (one valley, 0.02 eV lower) and at Γ (one valley, 0.05 eV lower).", "The undoped crystal's own electrons and holes change the coefficient by 10 μV/K or more up to 10¹⁸ per cm³ at 900 K, and the second set's often at heavier doping and lower temperature too. Those values hang on the gap, and on giving electrons and holes the same relaxation time.", "The undoped values hang on the gap, and the coefficient above all on the assumption that electrons and holes have the same relaxation time. At 600 and 900 K they hold only for a perfect crystal, since a real one's defects can outnumber so few carriers. At 600 K the coefficient can be tens of μV/K off, since the sums count no state over 18 kT from the Fermi level. At 300 K the gap is too wide for the sums to give them.", "The highest power factor is sought among the dopings of 10¹⁷ to 10²¹ per cm³ that give the coefficient the carriers' own sign, and leave the Fermi level within 0.5 eV of the gap. At 900 K it is still rising at one of those limits."]}, "run_times": {"this_property": ["r²SCAN+SOC single point with band energies, 8 runs (8 atoms, 5×5×5 k-mesh): from 9 s (bands at 4 k-points) to 30 s (bands at 39 k-points) on 16 vCPUs, summing to 2.5 min.", "Gaussian-process model of a hybrid's correction to the bands, 3 runs: 1 to 2 s each on 4 vCPUs (AMD EPYC), summing to 4 s.", "HSE06+SOC single point with band energies, 2 runs (8 atoms, 3×3×3 k-mesh, light settings): 1.9 min (bands at 14 k-points) and 2.3 min (bands at 18 k-points) on 16 vCPUs (AMD EPYC).", "BoltzTraP2, band interpolation and Boltzmann transport (8 atoms, 8 bands, 266 irreducible k-points): 15 s on 4 vCPUs (AMD EPYC).", "BoltzTraP2, band interpolation and search for valleys (8 atoms, 8 bands, 266 irreducible k-points): 14 s on 4 vCPUs (AMD EPYC).", "Together these used 1.8 vCPU-hours."]}}